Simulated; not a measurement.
{"formula": "Ca2Hf3O8", "space_group": "C2/m", "property": "surface energy and band edges", "of": {"face": "(1 1 0)", "termination": "O, with O at 0.37 Å and Ca at 0.64 Å beneath it as cut"}, "method": {"name": "r²SCAN on a slab, with HSE06 for the band edges that are marked so", "program": "dft", "known_error": "In our tests on ten faces, ionisation energies were on average 0.4 eV off in HSE06 and 0.8 in r²SCAN, and up to 1.1 and 1.7 too low (MgO), and seven faces' affinities 0.3 and 0.4 eV off on average, and up to 0.9 and 1.2; the surface energy is untested."}, "notes": ["The band edges are the crystal's own, and leave out the face's states in the gap.", "The cut breaks 6.0 Ca–O (2.34 Å) and 6.0 Hf–O (2.03 Å) bonds per nm², for the two new faces together.", "The slab is bare and stoichiometric. A learned potential (PET-OMat) chose its cut and starting positions, from which r²SCAN relaxed it, with its middle held. A reconstruction may have been missed.", "The values leave out spin–orbit coupling.", "The remaining notes are on the crystal's structure and ground state.", "The gap in r²SCAN is typically 20 to 30% too narrow, by our tests."], "caution": "The crystal's structure or ground state is in some doubt; see the notes after the results.", "structure": {"cell": {"a": 11.298, "b": 6.449, "c": 5.379, "beta": 110.98}, "sites": [["Ca", "4i", 0.2796, 0, 0.8479], ["Hf", "2a", 0, 0, 0], ["Hf", "4h", 0, 0.2639, 0.5], ["O", "4i", 0.1012, 0, 0.4127], ["O", "4i", 0.396, 0, 0.5654], ["O", "8j", 0.1099, 0.2192, 0.8969]], "relaxed_in": "r²SCAN", "starting_structure": "a calculated one, made by putting other elements into a structure from the Materials Project or the Crystallography Open Database and relaxing it with the learned potential PET-OMat", "slab": {"atoms": 39, "thickness_A": 16.5, "surface_cell": {"a": 5.38, "b": 6.5, "gamma": 108.1}}}, "values": {"surface_energy_J_per_m2": 1.24, "ionisation_energy_eV": 6.63, "electron_affinity_eV": 1.91, "ionisation_energy_hse06_eV": 7.36, "electron_affinity_hse06_eV": 1.54, "gap_at_face_eV": 4.29, "filled_surface_states_above_valence_top_eV": 0.44, "tensile_surface_stress_averaged_over_directions_N_per_m": 0.2, "outer_atoms_move_out_from_slab_middle_A": {"O": -0.12}}, "ground_state": {"method": "r²SCAN", "program": "dft", "energy_above_hull_meV_per_atom": 62, "magnetic_order": "none"}, "notes_on_the_results": {"notes": ["The remaining notes are on the crystal's structure and ground state.", "Learned potentials relaxed some other structures of this formula and put them higher, and DFT didn't calculate them, so one may still be lower."]}, "run_times": {"this_property": ["The learned potential PET-OMat, first guess at the structure, which DFT may not use (13 atoms): 9 s on 4 vCPUs (AMD EPYC).", "The learned potential PET-OMat, screening and relaxations of candidate slabs, 3 runs (at most 128 atoms): from 73 s (1 face) to 6.1 min (15 faces) on 16 vCPUs (AMD EPYC), summing to 9.1 min.", "r²SCAN relaxation in a fixed cell, 2 runs (cell with vacuum, 5 steps): 25 s (26 atoms, 9 k-points) and 62 s (52 atoms, 6 k-points) on 4 vCPUs (Intel Xeon 6975P-C).", "r²SCAN single point, 3 runs: from 8 s (13 atoms, 72 k-points) to 46 s (26 atoms, 16 k-points, cell with vacuum) on 4 vCPUs, summing to 65 s.", "r²SCAN single point (52 atoms, 9 k-points, cell with vacuum): 21 s on 16 vCPUs (AMD EPYC).", "r²SCAN relaxation in a fixed cell, 4 runs (cell with vacuum): from 13 s (26 atoms, 9 k-points, 5 steps) to 41 s (78 atoms, 6 k-points, 5 steps) on 16 vCPUs (AMD EPYC), summing to 90 s.", "r²SCAN single point, 5 runs (cell with vacuum): from 14 s (26 atoms, 16 k-points) to 36 s (78 atoms, 9 k-points) on 16 vCPUs (AMD EPYC), summing to 1.8 min.", "r²SCAN single point, 3 runs: from 17 s (13 atoms, 80 k-points) to 28 s (26 atoms, 6 k-points, cell with vacuum) on 4 vCPUs (AMD EPYC), summing to 63 s.", "r²SCAN single point with band energies, 3 runs (cell with vacuum): from 42 s (39 atoms, 16 k-points, bands at 22 k-points) to 97 s (78 atoms, 9 k-points, bands at 20 k-points) on 16 vCPUs (AMD EPYC), summing to 3.2 min.", "r²SCAN single point with band energies, 2 runs (13 atoms, bands at 1 k-point): 7 s (30 k-points) and 7 s (48 k-points) on 4 vCPUs (AMD EPYC).", "HSE06 single point with band energies (13 atoms, 30 k-points, bands at 5 k-points): 12 s on 16 vCPUs (AMD EPYC).", "HSE06 single point, 3 runs (cell with vacuum): from 26 s (26 atoms, 6 k-points) to 97 s (52 atoms, 4 k-points) on 16 vCPUs (AMD EPYC), summing to 2.6 min.", "Together these used 5.3 vCPU-hours.", "These runs were for 3 cuts of its faces together."]}}